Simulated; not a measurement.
{"formula": "In2Ti5N3", "space_group": "R-3m", "property": "surface energy and work function", "of": {"face": "(0 1 -1 2)", "termination": "In, with Ti at 0.62 Å, Ti at 1.13 Å, N at 1.39 Å and TiN at 2.13 Å beneath it as cut"}, "method": {"name": "r²SCAN on a slab", "program": "dft", "known_error": "In our r²SCAN tests, work functions were 0.2 eV too low on average and up to 0.7 (37 faces of 16 crystals), and five elements' mean surface energies within 21% of measurement; compounds' are untested."}, "notes": ["The surface stress is rough: in our test on one face of a metal, it went from 0.8 to 1.9 N/m with the mesh and the thickness.", "The cut isn't flat, but goes round some atoms.", "The cut breaks 31.6 Ti–Ti (2.86 to 3.06 Å), 11.9 Ti–N (2.06 to 2.16 Å), 7.9 In–In (3.06 Å) and 7.9 In–Ti (2.98 Å) bonds per nm², for the two new faces together.", "The slab is bare and stoichiometric. A learned potential (PET-OMat) chose its cut and starting positions, from which r²SCAN relaxed it, with its middle held. A reconstruction may have been missed, and no other thickness was tried."], "structure": {"cell": {"a": 3.06, "c": 49.282}, "sites": [["In", "6c", 0, 0, 0.0953], ["Ti", "3a", 0, 0, 0], ["Ti", "6c", 0, 0, 0.1894], ["Ti", "6c", 0, 0, 0.2867], ["N", "3b", 0, 0, 0.5], ["N", "6c", 0, 0, 0.3585]], "relaxed_in": "r²SCAN", "starting_structure": "a calculated one, made by putting other elements into a structure from the Materials Project or the Crystallography Open Database and relaxing it with the learned potential PET-OMat", "slab": {"atoms": 40, "thickness_A": 10.5, "surface_cell": {"a": 3.06, "b": 16.52, "gamma": 90.0}}}, "values": {"surface_energy_J_per_m2": 1.54, "work_function_eV": 3.66, "tensile_surface_stress_averaged_over_directions_N_per_m": 2.5, "outer_atoms_move_out_from_slab_middle_A": {"In": 0.09}}, "ground_state": {"method": "r²SCAN", "program": "dft", "energy_above_hull_meV_per_atom": 12, "magnetic_order": "none"}, "run_times": {"this_property": ["The learned potential PET-OMat, first guess at the structure, which DFT may not use (10 atoms): 11 s on 4 vCPUs (Intel Xeon).", "The learned potential PET-OMat, screening and relaxations of candidate slabs, 3 runs (at most 112 atoms): from 21 s (1 face) to 4.5 min (14 faces) on 16 vCPUs, summing to 6.2 min.", "r²SCAN relaxation in a fixed cell, 2 runs (40 atoms, 36 k-points, cell with vacuum): 55 s (5 steps) and 88 s (6 steps) on 16 vCPUs.", "r²SCAN single point, 4 runs: from 50 s (10 atoms, 1,296 k-points) to 2.2 min (10 atoms, 1,800 k-points) on 4 vCPUs, summing to 6.0 min.", "r²SCAN single point (40 atoms, 72 k-points, cell with vacuum): 1.8 min on 16 vCPUs (AMD EPYC).", "r²SCAN relaxation in a fixed cell (10 atoms, 144 k-points, cell with vacuum, 4 steps): 13 s on 16 vCPUs (Intel Xeon).", "r²SCAN relaxation in a fixed cell (10 atoms, 144 k-points, cell with vacuum, 5 steps): 32 s on 4 vCPUs (Intel Xeon Platinum 8259CL).", "r²SCAN single point, 2 runs (10 atoms, 324 k-points, cell with vacuum): 18 to 22 s each on 4 vCPUs (Intel Xeon 6975P-C).", "Together these used 3.3 vCPU-hours.", "These runs were for 4 cuts of its faces together."]}}